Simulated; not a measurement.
{"material": "amorphous Sr₀.₆Be₀.₄O₁ on GaN", "family": "amorphous insulators on GaN and silicon carbide", "design": {"channel": "GaN", "host": "Sr", "guest": "Be", "share": 0.4, "nitrogen": 0}, "what": "one periodic stack of amorphous Sr₀.₆Be₀.₄O₁ and GaN(0001), with two interfaces", "formula": "Be24Ga120Sr36H18N120O69", "method": "Quenched from the melt with the learned potential PET-MAD, and partly relaxed in r²SCAN with the channel's inner planes held. The barriers use this stack's line-up, HSE06 edges for the channel, and dielectric-dependent PBE0 edges for the vibrating glass. The channel is two mirrored halves, whose backs are capped with hydrogen and face each other across a gap.", "check_against_measurements": {"summary": "Barriers for holes were compared with 18 photoemission values from three groups, mostly of simple oxides on GaN. A change of insulator within one group's values was 0.63 eV off, against 1.03 eV for predicting no change, but among the metal oxides alone it was hardly better than predicting no change. Barriers for electrons failed the same check (1.6 eV off, no better than no change), and oxynitrides, the interface's own dipole and the other properties are unchecked.", "properties": {"barrier for holes": {"bar": "missed, with an error in a change of 0.63 eV, where 0.5 was allowed and predicting no change gives 1.03", "least_change_taken_as_resolved": "0.65 eV"}}, "failed": {"barrier for electrons": "an error in a change of 1.63 eV, against a bar of 0.50 and 1.60 for predicting no change"}}, "caveats": ["The hybrid's gaps of these glasses can miss those of real films by about 2 eV either way. Silica's is 9.9 eV against a measured 8.9 (Afanas'ev and Stesmans, 2000), and MgO's barriers on GaN are 2.3 eV for holes and 0.1 for electrons, against a measured 1.2 and 2.8 (Supardan and colleagues, 2019)."], "caution": "Some of these results are doubtful; see the notes after them.", "quench_ps": 13.8, "barriers_ev": {"electrons": 0.891, "holes": 1.466}, "r2scan_gap_at_one_k_point_ev": 2.419, "largest_force_left_ev_angstrom": 0.398, "structure_from_learned_potential": {"lattice_angstrom": [[9.567, 5.524, 0.0], [-9.567, 5.524, 0.0], [0.0, 0.0, 49.881]], "sites_fractional": [["Ga", 0.9981, 0.5004, 0.5633], ["Ga", 0.1522, 0.8239, 0.5626], ["Ga", 0.0068, 0.0098, 0.5617], ["Ga", 0.1675, 0.3362, 0.5628], ["Ga", 0.3332, 0.6722, 0.5656], ["Ga", 0.3419, 0.1605, 0.5634], ["Ga", 0.5002, 0.498, 0.5629], ["Ga", 0.6716, 0.8382, 0.5617], ["Ga", 0.5073, 0.0025, 0.5616], ["Ga", 0.6692, 0.3324, 0.5618], ["Ga", 0.8291, 0.662, 0.5604], ["Ga", 0.8327, 0.1667, 0.5626], ["N", 0.1661, 0.6652, 0.5499], ["N", 0.3298, 0.9896, 0.5503], ["N", 0.1784, 0.1729, 0.5501], ["N", 0.335, 0.5037, 0.5517], ["N", 0.5005, 0.8324, 0.5498], ["N", 0.5006, 0.332, 0.5495], ["N", 0.6638, 0.666, 0.5495], ["N", 0.8382, 0.0043, 0.5485], ["N", 0.6709, 0.1698, 0.5485], ["N", 0.8331, 0.4984, 0.5484], ["N", 0.9933, 0.8354, 0.5492], ["N", 0.0005, 0.3346, 0.55], ["Ga", 0.167, 0.6663, 0.511], ["Ga", 0.3326, 0.9983, 0.5109], ["Ga", 0.169, 0.168, 0.5107], ["Ga", 0.3337, 0.5011, 0.5114], ["Ga", 0.4993, 0.8326, 0.5108], ["Ga", 0.4998, 0.3331, 0.5106], ["Ga", 0.666, 0.6666, 0.5104], ["Ga", 0.834, 0.0007, 0.5101], ["Ga", 0.6677, 0.1674, 0.5099], ["Ga", 0.8336, 0.4992, 0.5099], ["Ga", 0.9993, 0.834, 0.5102], ["Ga", 0.9997, 0.3336, 0.5108], ["N", 0.0, 0.5, 0.4976], ["N", 0.1667, 0.8333, 0.4976], ["N", 0.0, 0.0, 0.4976], ["N", 0.1667, 0.3333, 0.4976], ["N", 0.3333, 0.6667, 0.4976], ["N", 0.3333, 0.1667, 0.4976], ["N", 0.5, 0.5, 0.4976], ["N", 0.6667, 0.8333, 0.4976], ["N", 0.5, 0.0, 0.4976], ["N", 0.6667, 0.3333, 0.4976], ["N", 0.8333, 0.6667, 0.4976], ["N", 0.8333, 0.1667, 0.4976], ["Ga", 0.0, 0.5, 0.4584], ["Ga", 0.1667, 0.8333, 0.4584], ["Ga", 0.0, 0.0, 0.4584], ["Ga", 0.1667, 0.3333, 0.4584], ["Ga", 0.3333, 0.6667, 0.4584], ["Ga", 0.3333, 0.1667, 0.4584], ["Ga", 0.5, 0.5, 0.4584], ["Ga", 0.6667, 0.8333, 0.4584], ["Ga", 0.5, 0.0, 0.4584], ["Ga", 0.6667, 0.3333, 0.4584], ["Ga", 0.8333, 0.6667, 0.4584], ["Ga", 0.8333, 0.1667, 0.4584], ["N", 0.1667, 0.6667, 0.4455], ["N", 0.3333, 1.0, 0.4455], ["N", 0.1667, 0.1667, 0.4455], ["N", 0.3333, 0.5, 0.4455], ["N", 0.5, 0.8333, 0.4455], ["N", 0.5, 0.3333, 0.4455], ["N", 0.6667, 0.6667, 0.4455], ["N", 0.8333, 1.0, 0.4455], ["N", 0.6667, 0.1667, 0.4455], ["N", 0.8333, 0.5, 0.4455], ["N", 0.0, 0.8333, 0.4455], ["N", 1.0, 0.3333, 0.4455], ["Ga", 0.1667, 0.6667, 0.4063], ["Ga", 0.3333, 1.0, 0.4063], ["Ga", 0.1667, 0.1667, 0.4063], ["Ga", 0.3333, 0.5, 0.4063], ["Ga", 0.5, 0.8333, 0.4063], ["Ga", 0.5, 0.3333, 0.4063], ["Ga", 0.6667, 0.6667, 0.4063], ["Ga", 0.8333, 1.0, 0.4063], ["Ga", 0.6667, 0.1667, 0.4063], ["Ga", 0.8333, 0.5, 0.4063], ["Ga", 0.0, 0.8333, 0.4063], ["Ga", 1.0, 0.3333, 0.4063], ["N", 0.0, 0.5, 0.3935], ["N", 0.1667, 0.8333, 0.3935], ["N", 0.0, 0.0, 0.3935], ["N", 0.1667, 0.3333, 0.3935], ["N", 0.3333, 0.6667, 0.3935], ["N", 0.3333, 0.1667, 0.3935], ["N", 0.5, 0.5, 0.3935], ["N", 0.6667, 0.8333, 0.3935], ["N", 0.5, 0.0, 0.3935], ["N", 0.6667, 0.3333, 0.3935], ["N", 0.8333, 0.6667, 0.3935], ["N", 0.8333, 0.1667, 0.3935], ["Ga", 0.0, 0.5, 0.3542], ["Ga", 0.1667, 0.8333, 0.3542], ["Ga", 0.0, 0.0, 0.3542], ["Ga", 0.1667, 0.3333, 0.3542], ["Ga", 0.3333, 0.6667, 0.3542], ["Ga", 0.3333, 0.1667, 0.3542], ["Ga", 0.5, 0.5, 0.3542], ["Ga", 0.6667, 0.8333, 0.3542], ["Ga", 0.5, 0.0, 0.3542], ["Ga", 0.6667, 0.3333, 0.3542], ["Ga", 0.8333, 0.6667, 0.3542], ["Ga", 0.8333, 0.1667, 0.3542], ["N", 0.1667, 0.6667, 0.3414], ["N", 0.3333, 1.0, 0.3414], ["N", 0.1667, 0.1667, 0.3414], ["N", 0.3333, 0.5, 0.3414], ["N", 0.5, 0.8333, 0.3414], ["N", 0.5, 0.3333, 0.3414], ["N", 0.6667, 0.6667, 0.3414], ["N", 0.8333, 1.0, 0.3414], ["N", 0.6667, 0.1667, 0.3414], ["N", 0.8333, 0.5, 0.3414], ["N", 0.0, 0.8333, 0.3414], ["N", 1.0, 0.3333, 0.3414], ["H", 0.3333, 1.0, 0.3209], ["H", 0.1667, 0.1667, 0.3209], ["H", 0.3333, 0.5, 0.3209], ["H", 0.5, 0.8333, 0.3209], ["H", 0.6667, 0.6667, 0.3209], ["H", 0.6667, 0.1667, 0.3209], ["H", 0.8333, 0.5, 0.3209], ["H", 0.0, 0.8333, 0.3209], ["H", 1.0, 0.3333, 0.3209], ["Ga", 0.0029, 0.509, 0.9999], ["Ga", 0.171, 0.835, 0.0032], ["Ga", 0.0003, 0.9983, 0.9998], ["Ga", 0.1656, 0.3324, 0.9985], ["Ga", 0.3382, 0.6687, 0.0002], ["Ga", 0.333, 0.1641, 0.999], ["Ga", 0.5037, 0.4958, 0.9999], ["Ga", 0.6658, 0.8263, 0.9998], ["Ga", 0.5027, 0.0, 0.0006], ["Ga", 0.6748, 0.3321, 0.9978], ["Ga", 0.8272, 0.6598, 0.0017], ["Ga", 0.8336, 0.1653, 0.0005], ["N", 0.1713, 0.6685, 0.0142], ["N", 0.3359, 0.0017, 0.014], ["N", 0.1678, 0.1672, 0.0123], ["N", 0.3338, 0.4968, 0.0113], ["N", 0.5029, 0.8334, 0.0129], ["N", 0.5027, 0.3284, 0.0115], ["N", 0.6633, 0.6624, 0.0147], ["N", 0.8329, 0.9963, 0.0127], ["N", 0.6691, 0.1647, 0.0131], ["N", 0.8347, 0.4986, 0.0136], ["N", 0.0001, 0.8316, 0.0121], ["N", 0.0015, 0.3374, 0.0117], ["Ga", 0.1672, 0.6663, 0.0527], ["Ga", 0.3344, 0.0011, 0.0526], ["Ga", 0.1673, 0.1671, 0.0517], ["Ga", 0.3334, 0.4993, 0.0514], ["Ga", 0.5007, 0.8335, 0.052], ["Ga", 0.5009, 0.3325, 0.0512], ["Ga", 0.6658, 0.6663, 0.0528], ["Ga", 0.8328, 0.9991, 0.0519], ["Ga", 0.6671, 0.1669, 0.0519], ["Ga", 0.8332, 0.4991, 0.0522], ["Ga", 0.9996, 0.8333, 0.0521], ["Ga", 0.0005, 0.3342, 0.0515], ["N", 0.0, 0.5, 0.0649], ["N", 0.1667, 0.8333, 0.0649], ["N", 0.0, 0.0, 0.0649], ["N", 0.1667, 0.3333, 0.0649], ["N", 0.3333, 0.6667, 0.0649], ["N", 0.3333, 0.1667, 0.0649], ["N", 0.5, 0.5, 0.0649], ["N", 0.6667, 0.8333, 0.0649], ["N", 0.5, 0.0, 0.0649], ["N", 0.6667, 0.3333, 0.0649], ["N", 0.8333, 0.6667, 0.0649], ["N", 0.8333, 0.1667, 0.0649], ["Ga", 0.0, 0.5, 0.1041], ["Ga", 0.1667, 0.8333, 0.1041], ["Ga", 0.0, 0.0, 0.1041], ["Ga", 0.1667, 0.3333, 0.1041], ["Ga", 0.3333, 0.6667, 0.1041], ["Ga", 0.3333, 0.1667, 0.1041], ["Ga", 0.5, 0.5, 0.1041], ["Ga", 0.6667, 0.8333, 0.1041], ["Ga", 0.5, 0.0, 0.1041], ["Ga", 0.6667, 0.3333, 0.1041], ["Ga", 0.8333, 0.6667, 0.1041], ["Ga", 0.8333, 0.1667, 0.1041], ["N", 0.1667, 0.6667, 0.117], ["N", 0.3333, 1.0, 0.117], ["N", 0.1667, 0.1667, 0.117], ["N", 0.3333, 0.5, 0.117], ["N", 0.5, 0.8333, 0.117], ["N", 0.5, 0.3333, 0.117], ["N", 0.6667, 0.6667, 0.117], ["N", 0.8333, 1.0, 0.117], ["N", 0.6667, 0.1667, 0.117], ["N", 0.8333, 0.5, 0.117], ["N", 0.0, 0.8333, 0.117], ["N", 1.0, 0.3333, 0.117], ["Ga", 0.1667, 0.6667, 0.1562], ["Ga", 0.3333, 1.0, 0.1562], ["Ga", 0.1667, 0.1667, 0.1562], ["Ga", 0.3333, 0.5, 0.1562], ["Ga", 0.5, 0.8333, 0.1562], ["Ga", 0.5, 0.3333, 0.1562], ["Ga", 0.6667, 0.6667, 0.1562], ["Ga", 0.8333, 1.0, 0.1562], ["Ga", 0.6667, 0.1667, 0.1562], ["Ga", 0.8333, 0.5, 0.1562], ["Ga", 0.0, 0.8333, 0.1562], ["Ga", 1.0, 0.3333, 0.1562], ["N", 0.0, 0.5, 0.169], ["N", 0.1667, 0.8333, 0.169], ["N", 0.0, 0.0, 0.169], ["N", 0.1667, 0.3333, 0.169], ["N", 0.3333, 0.6667, 0.169], ["N", 0.3333, 0.1667, 0.169], ["N", 0.5, 0.5, 0.169], ["N", 0.6667, 0.8333, 0.169], ["N", 0.5, 0.0, 0.169], ["N", 0.6667, 0.3333, 0.169], ["N", 0.8333, 0.6667, 0.169], ["N", 0.8333, 0.1667, 0.169], ["Ga", 0.0, 0.5, 0.2083], ["Ga", 0.1667, 0.8333, 0.2083], ["Ga", 0.0, 0.0, 0.2083], ["Ga", 0.1667, 0.3333, 0.2083], ["Ga", 0.3333, 0.6667, 0.2083], ["Ga", 0.3333, 0.1667, 0.2083], ["Ga", 0.5, 0.5, 0.2083], ["Ga", 0.6667, 0.8333, 0.2083], ["Ga", 0.5, 0.0, 0.2083], ["Ga", 0.6667, 0.3333, 0.2083], ["Ga", 0.8333, 0.6667, 0.2083], ["Ga", 0.8333, 0.1667, 0.2083], ["N", 0.1667, 0.6667, 0.2211], ["N", 0.3333, 1.0, 0.2211], ["N", 0.1667, 0.1667, 0.2211], ["N", 0.3333, 0.5, 0.2211], ["N", 0.5, 0.8333, 0.2211], ["N", 0.5, 0.3333, 0.2211], ["N", 0.6667, 0.6667, 0.2211], ["N", 0.8333, 1.0, 0.2211], ["N", 0.6667, 0.1667, 0.2211], ["N", 0.8333, 0.5, 0.2211], ["N", 0.0, 0.8333, 0.2211], ["N", 1.0, 0.3333, 0.2211], ["H", 0.3333, 1.0, 0.2416], ["H", 0.1667, 0.1667, 0.2416], ["H", 0.3333, 0.5, 0.2416], ["H", 0.5, 0.8333, 0.2416], ["H", 0.6667, 0.6667, 0.2416], ["H", 0.6667, 0.1667, 0.2416], ["H", 0.8333, 0.5, 0.2416], ["H", 0.0, 0.8333, 0.2416], ["H", 1.0, 0.3333, 0.2416], ["O", 0.4308, 0.4248, 0.7907], ["Sr", 0.3202, 0.9042, 0.6185], ["Be", 0.822, 0.639, 0.6614], ["Sr", 0.2423, 0.2602, 0.8218], ["Be", 0.5762, 0.042, 0.6548], ["Be", 0.3399, 0.991, 0.9613], ["O", 0.9207, 0.413, 0.7108], ["O", 0.3471, 0.7257, 0.7409], ["O", 0.7788, 0.592, 0.8409], ["Be", 0.8385, 0.8532, 0.9018], ["Sr", 0.6078, 0.3902, 0.8166], ["O", 0.9805, 0.6742, 0.7296], ["O", 0.0338, 0.5713, 0.9638], ["O", 0.0331, 0.0586, 0.5984], ["O", 0.5971, 0.1075, 0.9018], ["O", 0.1671, 0.5376, 0.8116], ["O", 0.956, 0.67, 0.6427], ["Sr", 0.134, 0.4971, 0.6289], ["O", 0.3233, 0.124, 0.9621], ["Sr", 0.9062, 0.3669, 0.9382], ["Be", 0.1861, 0.6909, 0.9622], ["Sr", 0.3364, 0.7735, 0.828], ["Sr", 0.2082, 0.8371, 0.7497], ["Be", 0.9445, 0.5704, 0.704], ["O", 0.6445, 0.7861, 0.9634], ["O", 0.3518, 0.1069, 0.8985], ["O", 0.9862, 0.5192, 0.5994], ["Sr", 0.9529, 0.0733, 0.8607], ["Sr", 0.788, 0.1241, 0.8028], ["O", 0.0023, 0.2778, 0.8285], ["Sr", 0.0257, 0.8572, 0.6971], ["O", 0.6214, 0.1806, 0.8224], ["O", 0.745, 0.6949, 0.9063], ["O", 0.3787, 0.1391, 0.5995], ["Be", 0.0166, 0.9929, 0.7955], ["O", 0.5673, 0.7372, 0.7153], ["Sr", 0.3452, 0.5058, 0.939], ["O", 0.7243, 0.9531, 0.8374], ["O", 0.5389, 0.1516, 0.6428], ["Sr", 0.7225, 0.2768, 0.867], ["Be", 0.2367, 0.0045, 0.8012], ["O", 0.1358, 0.322, 0.6007], ["Sr", 0.3705, 0.2328, 0.753], ["Sr", 0.7124, 0.908, 0.6831], ["Be", 0.0878, 0.7119, 0.6607], ["O", 0.4362, 0.9992, 0.8587], ["O", 0.5589, 0.0408, 0.5973], ["Be", 0.4588, 0.0707, 0.8878], ["O", 0.0956, 0.3627, 0.678], ["O", 0.8069, 0.6202, 0.5977], ["O", 0.4828, 0.0042, 0.9639], ["O", 0.3841, 0.3643, 0.9071], ["O", 0.7439, 0.72, 0.657], ["O", 0.8155, 0.563, 0.6873], ["O", 0.0057, 0.0199, 0.9621], ["Sr", 0.8066, 0.4512, 0.7514], ["Sr", 0.1885, 0.9595, 0.8611], ["O", 0.9296, 0.4333, 0.8913], ["Be", 0.4732, 0.1026, 0.8339], ["O", 0.86, 0.1558, 0.9634], ["O", 0.3543, 0.5557, 0.663], ["O", 0.4049, 0.6537, 0.8644], ["Be", 0.2507, 0.4047, 0.6717], ["Be", 0.9958, 0.1742, 0.6019], ["O", 0.2142, 0.8565, 0.7965], ["O", 0.8443, 0.1471, 0.5999], ["O", 0.0008, 0.9015, 0.8973], ["Be", 0.0402, 0.4503, 0.6907], ["Sr", 0.9969, 0.6526, 0.8128], ["O", 0.559, 0.3092, 0.7171], ["Sr", 0.7856, 0.7987, 0.7463], ["Be", 0.5466, 0.1783, 0.6106], ["O", 0.3308, 0.6845, 0.6026], ["Be", 0.3693, 0.2562, 0.8816], ["O", 0.7115, 0.3296, 0.9627], ["Be", 0.5543, 0.5548, 0.7772], ["Be", 0.6596, 0.6537, 0.9591], ["Sr", 0.5255, 0.2843, 0.9345], ["Be", 0.6855, 0.0059, 0.6094], ["Sr", 0.7582, 0.7807, 0.8171], ["O", 0.7951, 0.6554, 0.966], ["Sr", 0.5052, 0.4939, 0.7007], ["Sr", 0.3126, 0.2798, 0.6226], ["O", 0.0858, 0.603, 0.6809], ["O", 0.5124, 0.322, 0.8635], ["Sr", 0.5839, 0.8952, 0.8746], ["O", 0.7039, 0.5735, 0.7765], ["O", 0.6411, 0.9659, 0.6401], ["O", 0.5231, 0.5039, 0.9627], ["O", 0.692, 0.8658, 0.5978], ["Be", 0.4874, 0.7254, 0.7412], ["O", 0.6526, 0.3362, 0.5993], ["O", 0.2241, 0.0288, 0.7214], ["Sr", 0.7102, 0.3055, 0.6841], ["O", 0.2931, 0.289, 0.6719], ["Sr", 0.1766, 0.1351, 0.9211], ["O", 0.8774, 0.9574, 0.7822], ["O", 0.3518, 0.1099, 0.8201], ["O", 0.5472, 0.0124, 0.685], ["O", 0.212, 0.2012, 0.8684], ["Sr", 0.6603, 0.9834, 0.939], ["Sr", 0.9122, 0.6424, 0.8808], ["O", 0.3045, 0.3834, 0.7329], ["O", 0.796, 0.9659, 0.9001], ["Sr", 0.3548, 0.7484, 0.6921], ["Sr", 0.1085, 0.1965, 0.7111], ["O", 0.2115, 0.8598, 0.664], ["O", 0.1218, 0.7066, 0.8541], ["O", 0.0925, 0.7967, 0.5982], ["O", 0.5233, 0.4892, 0.6008], ["O", 0.1681, 0.0742, 0.7837], ["Sr", 0.2747, 0.5128, 0.7684], ["Be", 0.6621, 0.4804, 0.6022], ["Sr", 0.3796, 0.1083, 0.6851], ["Sr", 0.8952, 0.8457, 0.6193], ["Sr", 0.9849, 0.8046, 0.9434], ["Be", 0.9985, 0.1559, 0.9611], ["O", 0.908, 0.3999, 0.7911], ["O", 0.1377, 0.3018, 0.9599], ["Sr", 0.551, 0.55, 0.8771], ["Sr", 0.1443, 0.4985, 0.8637], ["Be", 0.0232, 0.4018, 0.8097], ["O", 0.906, 0.9682, 0.7092], ["Be", 0.9654, 0.6423, 0.6087], ["O", 0.3095, 0.6681, 0.9636], ["O", 0.0129, 0.9426, 0.8253], ["O", 0.2027, 0.8424, 0.9644], ["Sr", 0.529, 0.6878, 0.6271], ["O", 0.5351, 0.6787, 0.7672]]}, "structure_after_r2scan": {"lattice_angstrom": [[9.567, 5.524, 0.0], [-9.567, 5.524, 0.0], [0.0, 0.0, 49.881]], "sites_fractional": [["Ga", 0.9973, 0.5002, 0.5636], ["Ga", 0.1515, 0.8238, 0.5628], ["Ga", 0.0061, 0.0093, 0.5618], ["Ga", 0.1667, 0.3355, 0.5629], ["Ga", 0.3322, 0.6714, 0.5653], ["Ga", 0.3413, 0.1599, 0.5634], ["Ga", 0.4999, 0.4976, 0.5627], ["Ga", 0.6712, 0.8382, 0.5617], ["Ga", 0.5068, 0.002, 0.5615], ["Ga", 0.6684, 0.3316, 0.5618], ["Ga", 0.8286, 0.6614, 0.5605], ["Ga", 0.832, 0.1665, 0.5627], ["N", 0.165, 0.6649, 0.55], ["N", 0.3293, 0.9891, 0.5503], ["N", 0.1778, 0.1724, 0.5501], ["N", 0.3343, 0.503, 0.5517], ["N", 0.5003, 0.8322, 0.5498], ["N", 0.5004, 0.3317, 0.5494], ["N", 0.6637, 0.666, 0.5496], ["N", 0.8378, 0.0045, 0.5486], ["N", 0.6705, 0.1694, 0.5485], ["N", 0.8325, 0.4978, 0.5485], ["N", 0.9927, 0.835, 0.5493], ["N", 0.9997, 0.3343, 0.5502], ["Ga", 0.1669, 0.6664, 0.511], ["Ga", 0.3325, 0.9981, 0.5109], ["Ga", 0.169, 0.168, 0.5108], ["Ga", 0.3335, 0.501, 0.5114], ["Ga", 0.4993, 0.8326, 0.5108], ["Ga", 0.4998, 0.333, 0.5105], ["Ga", 0.666, 0.6667, 0.5104], ["Ga", 0.834, 0.0008, 0.5101], ["Ga", 0.6678, 0.1674, 0.5099], ["Ga", 0.8335, 0.4992, 0.51], ["Ga", 0.9992, 0.8339, 0.5102], ["Ga", 0.9996, 0.3336, 0.5109], ["N", 0.0, 0.5, 0.4976], ["N", 0.1667, 0.8333, 0.4976], ["N", 0.0, 0.0, 0.4976], ["N", 0.1667, 0.3333, 0.4976], ["N", 0.3333, 0.6667, 0.4976], ["N", 0.3333, 0.1667, 0.4976], ["N", 0.5, 0.5, 0.4976], ["N", 0.6667, 0.8333, 0.4976], ["N", 0.5, 0.0, 0.4976], ["N", 0.6667, 0.3333, 0.4976], ["N", 0.8333, 0.6667, 0.4976], ["N", 0.8333, 0.1667, 0.4976], ["Ga", 0.0, 0.5, 0.4584], ["Ga", 0.1667, 0.8333, 0.4584], ["Ga", 0.0, 0.0, 0.4584], ["Ga", 0.1667, 0.3333, 0.4584], ["Ga", 0.3333, 0.6667, 0.4584], ["Ga", 0.3333, 0.1667, 0.4584], ["Ga", 0.5, 0.5, 0.4584], ["Ga", 0.6667, 0.8333, 0.4584], ["Ga", 0.5, 0.0, 0.4584], ["Ga", 0.6667, 0.3333, 0.4584], ["Ga", 0.8333, 0.6667, 0.4584], ["Ga", 0.8333, 0.1667, 0.4584], ["N", 0.1667, 0.6667, 0.4455], ["N", 0.3333, 1.0, 0.4455], ["N", 0.1667, 0.1667, 0.4455], ["N", 0.3333, 0.5, 0.4455], ["N", 0.5, 0.8333, 0.4455], ["N", 0.5, 0.3333, 0.4455], ["N", 0.6667, 0.6667, 0.4455], ["N", 0.8333, 1.0, 0.4455], ["N", 0.6667, 0.1667, 0.4455], ["N", 0.8333, 0.5, 0.4455], ["N", 0.0, 0.8333, 0.4455], ["N", 1.0, 0.3333, 0.4455], ["Ga", 0.1667, 0.6667, 0.4063], ["Ga", 0.3333, 1.0, 0.4063], ["Ga", 0.1667, 0.1667, 0.4063], ["Ga", 0.3333, 0.5, 0.4063], ["Ga", 0.5, 0.8333, 0.4063], ["Ga", 0.5, 0.3333, 0.4063], ["Ga", 0.6667, 0.6667, 0.4063], ["Ga", 0.8333, 1.0, 0.4063], ["Ga", 0.6667, 0.1667, 0.4063], ["Ga", 0.8333, 0.5, 0.4063], ["Ga", 0.0, 0.8333, 0.4063], ["Ga", 1.0, 0.3333, 0.4063], ["N", 0.0, 0.5, 0.3935], ["N", 0.1667, 0.8333, 0.3935], ["N", 0.0, 0.0, 0.3935], ["N", 0.1667, 0.3333, 0.3935], ["N", 0.3333, 0.6667, 0.3935], ["N", 0.3333, 0.1667, 0.3935], ["N", 0.5, 0.5, 0.3935], ["N", 0.6667, 0.8333, 0.3935], ["N", 0.5, 0.0, 0.3935], ["N", 0.6667, 0.3333, 0.3935], ["N", 0.8333, 0.6667, 0.3935], ["N", 0.8333, 0.1667, 0.3935], ["Ga", 0.0, 0.5, 0.3542], ["Ga", 0.1667, 0.8333, 0.3542], ["Ga", 0.0, 0.0, 0.3542], ["Ga", 0.1667, 0.3333, 0.3542], ["Ga", 0.3333, 0.6667, 0.3542], ["Ga", 0.3333, 0.1667, 0.3542], ["Ga", 0.5, 0.5, 0.3542], ["Ga", 0.6667, 0.8333, 0.3542], ["Ga", 0.5, 0.0, 0.3542], ["Ga", 0.6667, 0.3333, 0.3542], ["Ga", 0.8333, 0.6667, 0.3542], ["Ga", 0.8333, 0.1667, 0.3542], ["N", 0.1667, 0.6667, 0.3414], ["N", 0.3333, 1.0, 0.3414], ["N", 0.1667, 0.1667, 0.3414], ["N", 0.3333, 0.5, 0.3414], ["N", 0.5, 0.8333, 0.3414], ["N", 0.5, 0.3333, 0.3414], ["N", 0.6667, 0.6667, 0.3414], ["N", 0.8333, 1.0, 0.3414], ["N", 0.6667, 0.1667, 0.3414], ["N", 0.8333, 0.5, 0.3414], ["N", 0.0, 0.8333, 0.3414], ["N", 1.0, 0.3333, 0.3414], ["H", 0.3333, 1.0, 0.3209], ["H", 0.1667, 0.1667, 0.3209], ["H", 0.3333, 0.5, 0.3209], ["H", 0.5, 0.8333, 0.3209], ["H", 0.6667, 0.6667, 0.3209], ["H", 0.6667, 0.1667, 0.3209], ["H", 0.8333, 0.5, 0.3209], ["H", 0.0, 0.8333, 0.3209], ["H", 1.0, 0.3333, 0.3209], ["Ga", 0.0026, 0.5095, 0.0002], ["Ga", 0.1696, 0.8363, 0.0033], ["Ga", 0.9985, 0.9994, 0.9998], ["Ga", 0.1645, 0.3331, 0.9987], ["Ga", 0.3384, 0.6712, 0.0001], ["Ga", 0.3317, 0.1659, 0.9989], ["Ga", 0.5061, 0.4997, 0.9983], ["Ga", 0.6654, 0.8256, 0.9987], ["Ga", 0.5013, 0.0012, 0.0008], ["Ga", 0.6716, 0.3332, 0.9978], ["Ga", 0.8249, 0.6598, 0.0013], ["Ga", 0.8316, 0.1659, 0.0007], ["N", 0.1711, 0.6701, 0.0142], ["N", 0.3345, 0.0033, 0.014], ["N", 0.1664, 0.1678, 0.0123], ["N", 0.3343, 0.4986, 0.0107], ["N", 0.5037, 0.835, 0.0128], ["N", 0.5011, 0.331, 0.0113], ["N", 0.6626, 0.6634, 0.0144], ["N", 0.8312, 0.9969, 0.0126], ["N", 0.6678, 0.1665, 0.0131], ["N", 0.8339, 0.4991, 0.0134], ["N", 0.9985, 0.8324, 0.012], ["N", 0.0005, 0.3378, 0.0119], ["Ga", 0.1673, 0.6665, 0.0527], ["Ga", 0.3343, 0.0014, 0.0526], ["Ga", 0.1672, 0.1671, 0.0517], ["Ga", 0.3339, 0.4995, 0.0511], ["Ga", 0.5011, 0.8338, 0.0518], ["Ga", 0.5006, 0.3332, 0.051], ["Ga", 0.6655, 0.6663, 0.0525], ["Ga", 0.8322, 0.9989, 0.0517], ["Ga", 0.667, 0.1672, 0.0519], ["Ga", 0.833, 0.4992, 0.0521], ["Ga", 0.999, 0.8333, 0.052], ["Ga", 0.0003, 0.3342, 0.0516], ["N", 0.0, 0.5, 0.0649], ["N", 0.1667, 0.8333, 0.0649], ["N", 0.0, 0.0, 0.0649], ["N", 0.1667, 0.3333, 0.0649], ["N", 0.3333, 0.6667, 0.0649], ["N", 0.3333, 0.1667, 0.0649], ["N", 0.5, 0.5, 0.0649], ["N", 0.6667, 0.8333, 0.0649], ["N", 0.5, 0.0, 0.0649], ["N", 0.6667, 0.3333, 0.0649], ["N", 0.8333, 0.6667, 0.0649], ["N", 0.8333, 0.1667, 0.0649], ["Ga", 0.0, 0.5, 0.1041], ["Ga", 0.1667, 0.8333, 0.1041], ["Ga", 0.0, 0.0, 0.1041], ["Ga", 0.1667, 0.3333, 0.1041], ["Ga", 0.3333, 0.6667, 0.1041], ["Ga", 0.3333, 0.1667, 0.1041], ["Ga", 0.5, 0.5, 0.1041], ["Ga", 0.6667, 0.8333, 0.1041], ["Ga", 0.5, 0.0, 0.1041], ["Ga", 0.6667, 0.3333, 0.1041], ["Ga", 0.8333, 0.6667, 0.1041], ["Ga", 0.8333, 0.1667, 0.1041], ["N", 0.1667, 0.6667, 0.117], ["N", 0.3333, 1.0, 0.117], ["N", 0.1667, 0.1667, 0.117], ["N", 0.3333, 0.5, 0.117], ["N", 0.5, 0.8333, 0.117], ["N", 0.5, 0.3333, 0.117], ["N", 0.6667, 0.6667, 0.117], ["N", 0.8333, 1.0, 0.117], ["N", 0.6667, 0.1667, 0.117], ["N", 0.8333, 0.5, 0.117], ["N", 0.0, 0.8333, 0.117], ["N", 1.0, 0.3333, 0.117], ["Ga", 0.1667, 0.6667, 0.1562], ["Ga", 0.3333, 1.0, 0.1562], ["Ga", 0.1667, 0.1667, 0.1562], ["Ga", 0.3333, 0.5, 0.1562], ["Ga", 0.5, 0.8333, 0.1562], ["Ga", 0.5, 0.3333, 0.1562], ["Ga", 0.6667, 0.6667, 0.1562], ["Ga", 0.8333, 1.0, 0.1562], ["Ga", 0.6667, 0.1667, 0.1562], ["Ga", 0.8333, 0.5, 0.1562], ["Ga", 0.0, 0.8333, 0.1562], ["Ga", 1.0, 0.3333, 0.1562], ["N", 0.0, 0.5, 0.169], ["N", 0.1667, 0.8333, 0.169], ["N", 0.0, 0.0, 0.169], ["N", 0.1667, 0.3333, 0.169], ["N", 0.3333, 0.6667, 0.169], ["N", 0.3333, 0.1667, 0.169], ["N", 0.5, 0.5, 0.169], ["N", 0.6667, 0.8333, 0.169], ["N", 0.5, 0.0, 0.169], ["N", 0.6667, 0.3333, 0.169], ["N", 0.8333, 0.6667, 0.169], ["N", 0.8333, 0.1667, 0.169], ["Ga", 0.0, 0.5, 0.2083], ["Ga", 0.1667, 0.8333, 0.2083], ["Ga", 0.0, 0.0, 0.2083], ["Ga", 0.1667, 0.3333, 0.2083], ["Ga", 0.3333, 0.6667, 0.2083], ["Ga", 0.3333, 0.1667, 0.2083], ["Ga", 0.5, 0.5, 0.2083], ["Ga", 0.6667, 0.8333, 0.2083], ["Ga", 0.5, 0.0, 0.2083], ["Ga", 0.6667, 0.3333, 0.2083], ["Ga", 0.8333, 0.6667, 0.2083], ["Ga", 0.8333, 0.1667, 0.2083], ["N", 0.1667, 0.6667, 0.2211], ["N", 0.3333, 1.0, 0.2211], ["N", 0.1667, 0.1667, 0.2211], ["N", 0.3333, 0.5, 0.2211], ["N", 0.5, 0.8333, 0.2211], ["N", 0.5, 0.3333, 0.2211], ["N", 0.6667, 0.6667, 0.2211], ["N", 0.8333, 1.0, 0.2211], ["N", 0.6667, 0.1667, 0.2211], ["N", 0.8333, 0.5, 0.2211], ["N", 0.0, 0.8333, 0.2211], ["N", 1.0, 0.3333, 0.2211], ["H", 0.3333, 1.0, 0.2416], ["H", 0.1667, 0.1667, 0.2416], ["H", 0.3333, 0.5, 0.2416], ["H", 0.5, 0.8333, 0.2416], ["H", 0.6667, 0.6667, 0.2416], ["H", 0.6667, 0.1667, 0.2416], ["H", 0.8333, 0.5, 0.2416], ["H", 0.0, 0.8333, 0.2416], ["H", 1.0, 0.3333, 0.2416], ["O", 0.4356, 0.4231, 0.7892], ["Sr", 0.3207, 0.9018, 0.6188], ["Be", 0.8159, 0.6309, 0.661], ["Sr", 0.2539, 0.2729, 0.8244], ["Be", 0.5702, 0.0387, 0.6552], ["Be", 0.3367, 0.993, 0.9616], ["O", 0.916, 0.4072, 0.7112], ["O", 0.3378, 0.7153, 0.7407], ["O", 0.7392, 0.6145, 0.8443], ["Be", 0.8119, 0.84, 0.9044], ["Sr", 0.6067, 0.4022, 0.8185], ["O", 0.9668, 0.6676, 0.7278], ["O", 0.034, 0.5697, 0.964], ["O", 0.0289, 0.0559, 0.5985], ["O", 0.5806, 0.1069, 0.9015], ["O", 0.1568, 0.5151, 0.8112], ["O", 0.9554, 0.673, 0.6431], ["Sr", 0.1326, 0.4948, 0.6292], ["O", 0.3199, 0.1255, 0.9619], ["Sr", 0.8919, 0.3691, 0.9383], ["Be", 0.1844, 0.6931, 0.9624], ["Sr", 0.2939, 0.7609, 0.8259], ["Sr", 0.1923, 0.8189, 0.7481], ["Be", 0.9333, 0.5605, 0.7031], ["O", 0.6474, 0.7898, 0.9624], ["O", 0.3418, 0.1212, 0.8965], ["O", 0.9857, 0.5191, 0.5998], ["Sr", 0.9259, 0.0525, 0.8607], ["Sr", 0.765, 0.1332, 0.802], ["O", 0.9488, 0.2868, 0.8338], ["Sr", 0.0122, 0.8498, 0.696], ["O", 0.5984, 0.1837, 0.8238], ["O", 0.7226, 0.6851, 0.9138], ["O", 0.3774, 0.1387, 0.5994], ["Be", 0.9902, 0.9997, 0.7967], ["O", 0.5626, 0.7321, 0.716], ["Sr", 0.338, 0.5065, 0.9396], ["O", 0.6982, 0.9698, 0.8386], ["O", 0.5309, 0.1463, 0.6431], ["Sr", 0.7421, 0.234, 0.8644], ["Be", 0.203, 0.9973, 0.8003], ["O", 0.1345, 0.3198, 0.6008], ["Sr", 0.3564, 0.2221, 0.7543], ["Sr", 0.704, 0.9001, 0.6829], ["Be", 0.0854, 0.7079, 0.6608], ["O", 0.4133, 0.9961, 0.859], ["O", 0.5572, 0.0399, 0.5973], ["Be", 0.4462, 0.0782, 0.887], ["O", 0.0936, 0.3602, 0.6779], ["O", 0.8062, 0.6193, 0.5978], ["O", 0.4778, 0.0036, 0.9644], ["O", 0.3654, 0.3686, 0.9063], ["O", 0.7421, 0.7178, 0.6575], ["O", 0.8021, 0.5452, 0.6858], ["O", 0.0003, 0.0219, 0.9623], ["Sr", 0.7939, 0.4558, 0.7516], ["Sr", 0.1672, 0.9561, 0.8616], ["O", 0.9082, 0.4274, 0.8914], ["Be", 0.4489, 0.0969, 0.8339], ["O", 0.8551, 0.159, 0.9634], ["O", 0.352, 0.5515, 0.6626], ["O", 0.3796, 0.6526, 0.8635], ["Be", 0.2482, 0.4011, 0.6717], ["Be", 0.9938, 0.1727, 0.6022], ["O", 0.1753, 0.8482, 0.7939], ["O", 0.8424, 0.1467, 0.6002], ["O", 0.9744, 0.8899, 0.8979], ["Be", 0.0349, 0.4448, 0.6908], ["Sr", 0.95, 0.6752, 0.8124], ["O", 0.5548, 0.3039, 0.7202], ["Sr", 0.7807, 0.8137, 0.7474], ["Be", 0.5428, 0.1765, 0.6106], ["O", 0.329, 0.6821, 0.6024], ["Be", 0.3382, 0.2651, 0.88], ["O", 0.6981, 0.3282, 0.9624], ["Be", 0.5567, 0.5594, 0.7772], ["Be", 0.6661, 0.6586, 0.9534], ["Sr", 0.5173, 0.2907, 0.9332], ["Be", 0.6815, 0.0044, 0.6096], ["Sr", 0.7128, 0.7876, 0.8161], ["O", 0.7952, 0.6548, 0.9657], ["Sr", 0.5013, 0.4861, 0.7016], ["Sr", 0.3144, 0.2805, 0.6229], ["O", 0.0781, 0.5962, 0.6807], ["O", 0.4487, 0.3365, 0.8562], ["Sr", 0.5463, 0.8864, 0.8749], ["O", 0.7129, 0.5958, 0.7786], ["O", 0.6335, 0.9618, 0.6403], ["O", 0.5232, 0.5069, 0.9612], ["O", 0.6893, 0.8653, 0.5979], ["Be", 0.4795, 0.7189, 0.7416], ["O", 0.6508, 0.3345, 0.5994], ["O", 0.2109, 0.0179, 0.7215], ["Sr", 0.7007, 0.2892, 0.6869], ["O", 0.2907, 0.2849, 0.6722], ["Sr", 0.165, 0.1376, 0.9213], ["O", 0.853, 0.9753, 0.7835], ["O", 0.3206, 0.0891, 0.82], ["O", 0.5436, 0.0099, 0.6856], ["O", 0.1722, 0.1938, 0.8703], ["Sr", 0.651, 0.9846, 0.9389], ["Sr", 0.8824, 0.631, 0.8814], ["O", 0.2996, 0.3764, 0.7327], ["O", 0.7615, 0.9446, 0.899], ["Sr", 0.3492, 0.7408, 0.692], ["Sr", 0.1028, 0.1929, 0.7108], ["O", 0.2128, 0.8537, 0.6644], ["O", 0.0875, 0.6992, 0.8525], ["O", 0.0925, 0.7968, 0.5985], ["O", 0.5233, 0.489, 0.6007], ["O", 0.1422, 0.0824, 0.7854], ["Sr", 0.2688, 0.5021, 0.7688], ["Be", 0.6615, 0.4793, 0.6023], ["Sr", 0.3702, 0.0992, 0.6857], ["Sr", 0.8904, 0.8432, 0.6194], ["Sr", 0.9825, 0.8068, 0.9434], ["Be", 0.9929, 0.1579, 0.9615], ["O", 0.885, 0.4187, 0.7941], ["O", 0.1333, 0.3017, 0.9605], ["Sr", 0.532, 0.5586, 0.8768], ["Sr", 0.1214, 0.4914, 0.8638], ["Be", 0.9972, 0.4092, 0.8118], ["O", 0.8989, 0.9665, 0.7092], ["Be", 0.9655, 0.6432, 0.6089], ["O", 0.3108, 0.6753, 0.9636], ["O", 0.9778, 0.926, 0.8246], ["O", 0.1992, 0.8436, 0.9645], ["Sr", 0.526, 0.6855, 0.627], ["O", 0.5295, 0.6807, 0.7684]]}, "definitions": "The barrier for holes is the channel's valence edge less the insulator's, and that for electrons is the insulator's conduction edge less the channel's. By our own rule, the glass's valence edge passes over one filled level for every 20 anions, which in oxides usually puts it 0.2 to 0.7 eV under the highest, and with nitrogen can put it further. Its conduction edge passes over up to as many empty levels that are spread over fewer than ten atoms.", "notes_on_the_results": {"known_limit": "Against 12 measured cases on GaN and SiC, ten of this method's conduction edges were within about 0.8 eV, as often high as low. MgO's was about 3 eV too low, and that of an oxide of Al and Ti 1.5 eV too high. So a change in the barrier for electrons between insulators was no better than predicting none. "}, "run_times": ["r²SCAN and HSE06 on the channel's crystal (4 atoms): 11 s on 16 vCPUs (Intel Xeon).", "melt, quench and vibrations of the glass with PET-MAD, 6 runs (116 atoms): 2,767 to 3,716 s each on 4 vCPUs (AMD EPYC).", "r²SCAN relaxation of the glass in the DFT code, 6 runs (116 atoms): 220 to 583 s each on 16 vCPUs (AMD EPYC, Intel Xeon).", "levels of the glass in the DFT code, once with HSE06 and twice with dielectric-dependent PBE0, 6 runs (116 atoms): 228 to 408 s each on 16 vCPUs (AMD EPYC, Intel Xeon).", "melt and quench of the insulator on the channel with PET-MAD, 10 runs (297 atoms): 1,052 to 1,552 s each on 16 vCPUs (AMD EPYC, Intel Xeon).", "r²SCAN relaxation of the stack in the DFT code, 10 runs (387 atoms): 393 to 773 s each on 16 vCPUs (AMD EPYC, Intel Xeon)."]}